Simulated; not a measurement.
{"formula": "Ba2CaSi4B2O14", "space_group": "I-42m", "property": "surface energy and band edges", "of": {"face": "(1 0 1)", "termination": "SiO, with O at 0.37 Å beneath it as cut"}, "method": {"name": "r²SCAN on a slab, with HSE06 for the band edges that are marked so", "program": "dft", "known_error": "In our tests on ten faces, ionisation energies were on average 0.4 eV off in HSE06 and 0.8 in r²SCAN, and up to 1.1 and 1.7 too low (MgO), and seven faces' affinities 0.3 and 0.4 eV off on average, and up to 0.9 and 1.2; the surface energy is untested."}, "notes": ["The cut parts groups that share a corner in the crystal, and leaves the bridging O on only one of them. Such a face may bond again in a way that wasn't found, and lie much lower.", "The band edges are the crystal's own, and leave out the face's states in the gap.", "The cut breaks 7.3 Ba–O (2.72 to 3.11 Å), 2.4 Ca–O (2.35 Å) and 2.4 Si–O (1.62 Å) bonds per nm², for the two new faces together.", "The slab is bare and stoichiometric. A learned potential (PET-OMat) chose its cut and starting positions, from which r²SCAN relaxed it, with its middle held. A reconstruction may have been missed.", "The remaining notes are on the crystal's structure and ground state.", "The gap in r²SCAN is typically 20 to 30% too narrow, by our tests."], "caution": "Some of these results are doubtful; see the notes after them.", "values": {"surface_energy_J_per_m2": 1.14, "ionisation_energy_eV": 6.2, "electron_affinity_eV": 0.68, "ionisation_energy_hse06_eV": 7.02, "electron_affinity_hse06_eV": 0.35, "gap_at_face_eV": 2.83, "filled_surface_states_above_valence_top_eV": 1.43, "empty_surface_states_below_conduction_bottom_eV": 1.27, "tensile_surface_stress_averaged_over_directions_N_per_m": 0.7, "outer_atoms_move_out_from_slab_middle_A": {"O": -0.18, "Si": -0.56}}, "structure": {"cell": {"a": 10.947, "c": 10.296}, "sites": [["Ba", "8i", 0.2048, 0.2048, 0.4991], ["Ca", "4e", 0, 0, 0.2553], ["Si", "16j", 0.0146, 0.2987, 0.7636], ["B", "8f", 0.167, 0, 0], ["O", "8i", 0.0937, 0.0937, 0.0664], ["O", "16j", 0.0029, 0.1969, 0.3455], ["O", "16j", 0.0604, 0.2462, 0.9023], ["O", "16j", 0.1107, 0.3765, 0.2116]], "relaxed_in": "r²SCAN", "starting_structure": "a measured one from the Crystallography Open Database", "slab": {"atoms": 138, "thickness_A": 22.5, "surface_cell": {"a": 9.3, "b": 9.3, "gamma": 107.9}}}, "ground_state": {"method": "r²SCAN", "program": "dft", "energy_above_hull_meV_per_atom": 0, "magnetic_order": "none"}, "notes_on_the_results": {"notes": ["The face's states suggest that broken Si–O bonds are left dangling, and a face that rebonds can have a far lower energy and other band edges."]}, "run_times": {"this_property": ["The learned potential PET-OMat, first guess at the structure, which DFT may not use (46 atoms): 12 s on 4 vCPUs (AMD EPYC).", "The learned potential PET-OMat, screening and relaxations of candidate slabs, 5 runs: from 3.8 min (at most 128 atoms, 1 face) to 17 min (at most 200 atoms, 8 faces) on 16 vCPUs, summing to 42 min.", "r²SCAN relaxation in a fixed cell (92 atoms, 4 k-points, cell with vacuum, 6 steps): 42 s on 16 vCPUs (AMD EPYC).", "r²SCAN single point, 3 runs: from 45 s (46 atoms, 36 k-points) to 2.5 min (92 atoms, 9 k-points, cell with vacuum) on 4 vCPUs (AMD EPYC), summing to 4.6 min.", "r²SCAN single point (46 atoms, 325 k-points): 7 s on one H100 GPU.", "r²SCAN relaxation in a fixed cell, 2 runs (4 k-points, cell with vacuum): 41 s (92 atoms, 7 steps) and 53 s (138 atoms, 6 steps) on 16 vCPUs (AMD EPYC).", "r²SCAN single point, 8 runs: from 20 s (92 atoms, 4 k-points, cell with vacuum) to 5.1 min (138 atoms, 30 k-points, cell with vacuum) on 16 vCPUs (AMD EPYC), summing to 15 min.", "r²SCAN single point, 2 runs (46 atoms, 20 k-points): 39 to 42 s each on 4 vCPUs (AMD EPYC).", "r²SCAN single point with band energies (138 atoms, 9 k-points, bands at 10 k-points, cell with vacuum): 2.5 min on 16 vCPUs (AMD EPYC).", "r²SCAN single point with band energies, 2 runs (46 atoms, bands at 1 k-point): 16 s (2×2×2 k-mesh) and 20 s (16 k-points) on 4 vCPUs (AMD EPYC).", "HSE06 single point with band energies (46 atoms, 2×2×2 k-mesh, bands at 1 k-point): 40 s on 16 vCPUs (AMD EPYC).", "HSE06 single point (92 atoms, 4 k-points, cell with vacuum): 1.9 min on 16 vCPUs (AMD EPYC).", "Together these used 18 vCPU-hours and 7 s of an H100.", "These runs were for 4 cuts of its faces together."]}}